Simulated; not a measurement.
{"formula": "LaCe2O4I", "space_group": "P4/mmm", "property": "orbital make-up of the electronic states", "method": {"name": "r²SCAN+U (U = 1 eV on Ce), with Löwdin's projections of the states", "program": "dft", "known_error": "We haven't tested it with a U on an f shell, and without a U another choice of orbitals often changes a share by 10 to 60% of itself, and typically moves a centre by 0.1 eV, or by 0.3 for an early metal's d and 0.7 for a metal's p."}, "notes": ["The DFT code projects the states on free atoms' orbitals, made orthogonal by Löwdin's method, and our own script averages over energy, so counts and shares are approximate.", "A shell's centre is the mean energy of the middle 80% of its filled states, over all its element's atoms, and its marks are the means around their 10% and 90% points. Its count includes its share of the bonds, so a formally empty shell has one too.", "What a shell has below the lowest energy that is counted, as in the 2s bands of N, O and F, is left out, so its count can be short.", "Energies are from the valence-band top, and states are counted down to −12 eV. A shell may have gaps between its marks, so its centre is a mean and needn't be a level. Weight in a distant band can pull a mark far out, and the centre too.", "The U lowers the filled states of the shell that it acts on and raises the empty ones, so these figures depend on its size.", "The shares of the highest filled and the lowest empty state are means over any states that are degenerate with them. Those within 0.3 eV can differ, since a flatter band nearby can outweigh that state.", "The rest of the states lies in shells that aren't named, such as most elements' outer s, or in no orbital, as between the atoms. Most metals' empty p shells aren't projected on, so their neighbours' counts and shares take in part of that weight.", "The d shells of La and Ce are wide enough to take in part of the neighbours' states, so their weight in the filled states can be too high.", "The f shell of La is empty in the free atom, so its count is mixed in from other states, and its weight in the filled states depends much on the projection.", "These states are calculated without spin–orbit coupling, which would split Ce 4f and I 5p.", "The remaining notes are on the crystal's structure and ground state.", "In our tests on UO₂, CeO₂ and CeF₃, the gap in r²SCAN+U was about 1 to 3 eV too narrow (against the measured gaps in Chen and Kaltsoyannis, J. Phys. Chem. C 126, 11426, 2022; Lukens et al., Chemical Science, 2023; and Itoh et al., Journal of Luminescence, 2009).", "r²SCAN+U can choose the wrong magnetic order, or give one to a crystal that really has none."], "caution": "The crystal's structure or ground state is in some doubt; see the notes after the results.", "structure": {"cell": {"a": 4.121, "c": 9.766}, "sites": [["La", "1a", 0, 0, 0], ["Ce", "2h", 0.5, 0.5, 0.2526], ["O", "4i", 0, 0.5, 0.1516], ["I", "1b", 0, 0, 0.5]], "relaxed_in": "r²SCAN+U (U = 1 eV on Ce)", "starting_structure": "a calculated one from the Alexandria database"}, "values": {"filled_shells": {"La 5d": {"electrons_per_atom": 1.1, "centre_eV": -4.51, "lower_mark_eV": -5.1, "upper_mark_eV": -3.5}, "La 4f": {"electrons_per_atom": 0.2, "centre_eV": -3.48, "lower_mark_eV": -4.3, "upper_mark_eV": -2.9}, "Ce 5d": {"electrons_per_atom": 1.3, "centre_eV": -4.51, "lower_mark_eV": -5.3, "upper_mark_eV": -3.5}, "Ce 4f": {"electrons_per_atom": 1.2, "centre_eV": -0.57, "lower_mark_eV": -3.7, "upper_mark_eV": -0.1}, "O 2p": {"electrons_per_atom": 4.7, "centre_eV": -3.94, "lower_mark_eV": -5.0, "upper_mark_eV": -3.0}, "I 5p": {"electrons_per_atom": 5.4, "centre_eV": -4.53, "lower_mark_eV": -5.5, "upper_mark_eV": -3.5}}, "shares_within_0.3_eV_of_the_valence_band_top_percent": {"Ce 4f": 96, "Ce 5d": 2, "I 5p": 1, "O 2p": 1}, "shares_within_0.3_eV_of_the_conduction_band_bottom_percent": {"Ce 5d": 60, "O 2p": 7, "Ce 4f": 4, "La 5d": 4, "the rest": 25}, "shares_of_the_highest_filled_state_percent": {"Ce 4f": 93, "I 5p": 4, "O 2p": 2, "Ce 5d": 1}, "shares_of_the_lowest_empty_state_percent": {"Ce 5d": 61, "O 2p": 10, "La 5d": 3, "Ce 4f": 1, "the rest": 25}, "other_spins_edge_below_the_valence_band_top_eV": 2.75, "other_spins_edge_above_the_conduction_band_bottom_eV": 0.03, "top_and_bottom_have_opposite_spins": false}, "ground_state": {"method": "r²SCAN+U", "program": "dft", "energy_above_hull_meV_per_atom": 27, "magnetic_order": "ferromagnetic", "kind_of_order_is_decided_in_this_method": false}, "notes_on_the_results": {"notes": ["The remaining notes are on the crystal's structure and ground state.", "The magnetic order is undecided, since the lowest states are too close to rank with confidence.", "The electrons with a U may settle in several states, and this is the lowest that a search found in this cell."]}, "run_times": {"this_property": ["r²SCAN+U single point with density of states (8 atoms, 147 k-points, 1,176-point k-mesh for the density of states, spin-polarised): 30 s on 16 vCPUs (Intel Xeon)."]}}